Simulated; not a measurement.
{"formula": "BaWS4", "space_group": "P2_1/c", "property": "surface energy and band edges", "of": {"face": "(0 1 1)", "termination": "S, with S at 1.03 Å, Ba at 1.40 Å, W at 1.64 Å and S at 2.12 Å beneath it as cut"}, "method": {"name": "r²SCAN+rVV10 on a slab, with HSE06 for the band edges that are marked so", "program": "dft", "known_error": "In our tests on ten faces, ionisation energies were on average 0.4 eV off in HSE06 and 0.8 in r²SCAN, and up to 1.1 and 1.7 too low (MgO), and seven faces' affinities 0.3 and 0.4 eV off on average, and up to 0.9 and 1.2; the surface energy is untested."}, "notes": ["The cut isn't flat, but goes round some atoms.", "The slab is bare and stoichiometric. A learned potential (PET-OMat) chose its cut and starting positions, from which r²SCAN+rVV10 relaxed it, with its middle held. A reconstruction may have been missed.", "The values leave out spin–orbit coupling.", "The remaining notes are on the crystal's structure and ground state.", "The gap in r²SCAN+rVV10 is typically 20 to 30% too narrow, by our tests."], "values": {"surface_energy_J_per_m2": 0.26, "ionisation_energy_eV": 6.28, "electron_affinity_eV": 4.27, "ionisation_energy_hse06_eV": 6.59, "electron_affinity_hse06_eV": 4.03, "gap_at_face_eV": 2.01, "tensile_surface_stress_averaged_over_directions_N_per_m": 0.6, "outer_atoms_move_out_from_slab_middle_A": {"S": -0.04}}, "structure": {"cell": {"a": 8.153, "b": 9.485, "c": 10.87, "beta": 126.65}, "sites": [["Ba", "4e", 0.1417, 0.1772, 0.2573], ["W", "4e", 0.3239, 0.6787, 0.2045], ["S", "4e", 0.1069, 0.6442, 0.6227], ["S", "4e", 0.2353, 0.5128, 0.2952], ["S", "4e", 0.331, 0.6058, 0.0177], ["S", "4e", 0.37, 0.2513, 0.1126]], "relaxed_in": "r²SCAN+rVV10", "starting_structure": "a calculated one from the Alexandria database", "slab": {"atoms": 72, "thickness_A": 19.3, "surface_cell": {"a": 8.15, "b": 12.99, "gamma": 82.6}}}, "ground_state": {"method": "r²SCAN+rVV10", "program": "dft", "energy_above_hull_meV_per_atom": 51, "magnetic_order": "none"}, "notes_on_the_results": {"notes": ["The cut breaks 7.6 Ba–S (3.20 to 3.36 Å) bonds per nm², besides 1.9 Ba–S (3.78 Å) contacts, for the two new faces together."]}, "run_times": {"this_property": ["The learned potential PET-OMat, first guess at the structure, which DFT may not use (24 atoms): 16 s on 4 vCPUs (AMD EPYC).", "The learned potential PET-OMat, screening and relaxations of candidate slabs, 3 runs (at most 128 atoms): from 2.2 min (1 face) to 8.7 min (17 faces) on 16 vCPUs (Intel Xeon), summing to 15 min.", "r²SCAN+rVV10 relaxation in a fixed cell, 6 runs (4 k-points, cell with vacuum): from 43 s (48 atoms, 5 steps) to 86 s (72 atoms, 7 steps) on 16 vCPUs (Intel Xeon), summing to 5.8 min.", "r²SCAN+rVV10 single point, 12 runs: from 6 s (24 atoms, 24 k-points) to 73 s (72 atoms, 9 k-points, cell with vacuum) on 16 vCPUs (Intel Xeon), summing to 5.9 min.", "r²SCAN+rVV10 single point with band energies, 4 runs: from 8 s (24 atoms, 20 k-points, bands at 1 k-point) to 96 s (72 atoms, 6 k-points, bands at 17 k-points, cell with vacuum) on 16 vCPUs (Intel Xeon), summing to 4.5 min.", "r²SCAN+rVV10 single point with band energies (24 atoms, 12 k-points, bands at 1 k-point): 32 s on 4 vCPUs (Intel Xeon).", "HSE06 single point with band energies (24 atoms, 20 k-points, bands at 1 k-point): 22 s on 32 vCPUs (Intel Xeon).", "HSE06 single point, 3 runs (48 atoms, cell with vacuum): from 54 s (2 k-points) to 95 s (4 k-points) on 16 vCPUs (Intel Xeon), summing to 3.6 min.", "Together these used 9.6 vCPU-hours.", "These runs were for 3 cuts of its faces together."]}}